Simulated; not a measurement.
{"formula": "NbFe2", "space_group": "P6_3/mmc", "property": "cell", "units": {"volume": "Å³ per atom", "a": "Å", "c": "Å"}, "notes": ["A calculated cell leaves out zero-point and thermal expansion, unless its method names them.", "The starting structure is a calculated one from the Materials Project, with 12 atoms in the primitive cell.", "Each ground state has the lowest of a few collinear magnetic orders, which needn't be the real crystal's.", "A method without structure_from relaxed the crystal itself. Its time sums all of its runs on this crystal, with any search of magnetic orders. A method with structure_from starts from that ground state, whose runs its time leaves out, and so does one with relaxed_again_from, which then relaxes the crystal by its own method. Runs on elements and free atoms, which many crystals share, are mostly left out too. Machines differ, so like runs' times can differ severalfold. K-points are counted before symmetry."], "calculated": {"learned potentials": [{"method": "MACE-MPA-0 (a learned potential that was trained on PBE), at its own relaxed structure and not DFT's", "program": "UPET 0.3.1; MACE 0.3.16; ASE 3.30", "calculation": "a look by learned potentials", "values": {"volume": 13.34}, "vCPU_hours": 0.47, "longest_run": "The learned potentials MACE-MPA-0, PET-MAD, PET-OMat and PET-OMATPES, relaxation in each (39 atoms): 51 s on 4 vCPUs (AMD EPYC)", "time_is_shared_with": ["PET-OMATPES", "PET-OMat"]}, {"method": "PET-OMat (a learned potential that was trained on PBE), at its own relaxed structure and not DFT's", "program": "UPET 0.3.1; MACE 0.3.16; ASE 3.30", "calculation": "a look by learned potentials", "values": {"volume": 13.07}, "vCPU_hours": 0.47, "longest_run": "The learned potentials MACE-MPA-0, PET-MAD, PET-OMat and PET-OMATPES, relaxation in each (39 atoms): 51 s on 4 vCPUs (AMD EPYC)", "time_is_shared_with": ["PET-OMATPES", "MACE-MPA-0"]}, {"method": "PET-OMATPES (a learned potential that was trained on r²SCAN), at its own relaxed structure and not DFT's", "program": "UPET 0.3.1; MACE 0.3.16; ASE 3.30", "calculation": "a look by learned potentials", "values": {"volume": 13.65}, "vCPU_hours": 0.47, "longest_run": "The learned potentials MACE-MPA-0, PET-MAD, PET-OMat and PET-OMATPES, relaxation in each (39 atoms): 51 s on 4 vCPUs (AMD EPYC)", "time_is_shared_with": ["PET-OMat", "MACE-MPA-0"]}], "the local density approximation": [{"method": "LDA", "program": "our DFT code", "values": {"volume": 12.01, "a": 4.667, "c": 7.636}, "magnetic_order": "ferrimagnetic", "vCPU_hours": 16, "longest_run": "Our DFT code, LDA single point (12 atoms, 320 k-points, spin-polarised, light settings): 8.2 min on 4 vCPUs (Intel Xeon)"}], "GGAs": [{"method": "AM05", "program": "VASP 6.6.1", "values": {"volume": 12.3, "a": 4.699, "c": 7.72}, "magnetic_order": "ferrimagnetic, undecided"}, {"method": "BLYP", "program": "our DFT code", "values": {"volume": 13.6, "a": 4.848, "c": 8.02}, "magnetic_order": "ferrimagnetic, undecided", "vCPU_hours": 13, "longest_run": "Our DFT code, BLYP single point (24 atoms, 160 k-points, spin-polarised, light settings): 6.0 min on 16 vCPUs (Intel Xeon)"}, {"method": "PBE", "program": "VASP 6.6.1", "values": {"volume": 13.06, "a": 4.789, "c": 7.892}, "magnetic_order": "ferrimagnetic, undecided"}, {"method": "PBE", "program": "our DFT code", "values": {"volume": 13.06, "a": 4.787, "c": 7.895}, "magnetic_order": "ferrimagnetic, undecided", "vCPU_hours": 16, "longest_run": "Our DFT code, PBE single point (12 atoms, 320 k-points, spin-polarised, light settings): 10 min on 4 vCPUs (Intel Xeon)"}, {"method": "PBEsol", "program": "our DFT code", "values": {"volume": 12.37, "a": 4.705, "c": 7.74}, "magnetic_order": "ferrimagnetic", "vCPU_hours": 15, "longest_run": "Our DFT code, PBEsol single point, with its SCF unconverged (12 atoms, 320 k-points, spin-polarised, light settings): 16 min on 4 vCPUs (Intel Xeon)"}, {"method": "PBEsol", "program": "VASP 6.6.1", "values": {"volume": 12.37, "a": 4.706, "c": 7.738}, "magnetic_order": "ferrimagnetic"}, {"method": "revPBE", "program": "our DFT code", "values": {"volume": 13.36, "a": 4.822, "c": 7.961}, "magnetic_order": "ferrimagnetic, undecided", "vCPU_hours": 16, "longest_run": "Our DFT code, revPBE single point (24 atoms, 160 k-points, spin-polarised, light settings): 7.4 min on 16 vCPUs (Intel Xeon)"}, {"method": "RPBE", "program": "our DFT code", "values": {"volume": 13.47, "a": 4.835, "c": 7.986}, "magnetic_order": "ferrimagnetic, undecided", "vCPU_hours": 16, "longest_run": "Our DFT code, RPBE single point (24 atoms, 160 k-points, spin-polarised, light settings): 11 min on 16 vCPUs (Intel Xeon)"}], "GGAs with dispersion forces": [{"method": "optB86b-vdW", "program": "VASP 6.6.1", "values": {"volume": 12.59, "a": 4.73, "c": 7.799}, "magnetic_order": "ferrimagnetic, undecided"}, {"method": "optB88-vdW", "program": "VASP 6.6.1", "values": {"volume": 12.8, "a": 4.753, "c": 7.855}, "magnetic_order": "ferrimagnetic"}, {"method": "PBE+D3", "program": "our DFT code", "values": {"volume": 12.52, "a": 4.721, "c": 7.78}, "magnetic_order": "ferrimagnetic", "vCPU_hours": 14, "longest_run": "Our DFT code, PBE+D3 single point (12 atoms, 320 k-points, spin-polarised, light settings): 5.9 min on 4 vCPUs (Intel Xeon)"}, {"method": "rev-vdW-DF2", "program": "VASP 6.6.1", "values": {"volume": 12.6, "a": 4.732, "c": 7.798}, "magnetic_order": "ferrimagnetic, undecided"}, {"method": "revPBE+D3", "program": "our DFT code", "values": {"volume": 12.39, "a": 4.706, "c": 7.751}, "magnetic_order": "ferrimagnetic", "vCPU_hours": 15, "longest_run": "Our DFT code, revPBE+D3 single point (12 atoms, 320 k-points, spin-polarised, light settings): 9.2 min on 4 vCPUs (Intel Xeon)"}, {"method": "rVV10", "program": "VASP 6.6.1", "values": {"volume": 13.11, "a": 4.793, "c": 7.911}, "magnetic_order": "ferrimagnetic, undecided"}, {"method": "vdW-DF-cx", "program": "VASP 6.6.1", "values": {"volume": 12.45, "a": 4.713, "c": 7.766}, "magnetic_order": "ferrimagnetic, undecided"}, {"method": "vdW-DF2", "program": "VASP 6.6.1", "values": {"volume": 13.9, "a": 4.884, "c": 8.076}, "magnetic_order": "ferrimagnetic, undecided"}, {"method": "vdW-DF3-opt2", "program": "VASP 6.6.1", "values": {"volume": 12.57, "a": 4.728, "c": 7.792}, "magnetic_order": "ferrimagnetic"}], "meta-GGAs": [{"method": "LAK", "program": "VASP 6.6.1", "values": {"volume": 14.74, "a": 4.994, "c": 8.187}, "magnetic_order": "ferromagnetic"}, {"method": "MS2", "program": "VASP 6.6.1", "notes": ["In our tests on magnetic metals, MS2's runs in VASP on one structure settled in states up to 0.17 eV per atom apart."], "values": {"volume": 12.94, "a": 4.778, "c": 7.852}, "magnetic_order": "ferromagnetic"}, {"method": "revTPSS", "program": "VASP 6.6.1", "values": {"volume": 12.71, "a": 4.742, "c": 7.829}, "magnetic_order": "ferrimagnetic, undecided"}, {"method": "r²SCAN", "program": "our DFT code", "values": {"volume": 13.72, "a": 4.889, "c": 7.955}, "magnetic_order": "ferromagnetic", "vCPU_hours": 1.5, "longest_run": "Our DFT code, r²SCAN relaxation (24 atoms, 128 k-points, spin-polarised, 7 steps): 74 s on 16 vCPUs (Intel Xeon)"}, {"method": "r²SCAN", "program": "VASP 6.6.1", "values": {"volume": 13.68, "a": 4.884, "c": 7.947}, "magnetic_order": "ferromagnetic"}, {"method": "r²SCAN", "program": "ABINIT 10.8.3", "values": {"volume": 13.69, "a": 4.884, "c": 7.949}, "magnetic_order": "ferromagnetic"}, {"method": "r²SCAN+D3", "program": "our DFT code", "values": {"volume": 13.51, "a": 4.864, "c": 7.914}, "magnetic_order": "ferromagnetic", "vCPU_hours": 1.3, "longest_run": "Our DFT code, r²SCAN+D3 relaxation (12 atoms, 320 k-points, spin-polarised, 6 steps): 35 s on 16 vCPUs (Intel Xeon)"}, {"method": "r²SCAN+D4", "program": "our DFT code", "values": {"volume": 13.63, "a": 4.878, "c": 7.937}, "magnetic_order": "ferromagnetic", "vCPU_hours": 1.8, "longest_run": "Our DFT code, r²SCAN+D4 single point (12 atoms, 245 k-points, spin-polarised, light settings): 81 s on 4 vCPUs (Intel Xeon)"}, {"method": "r²SCAN+rVV10", "program": "our DFT code", "values": {"volume": 13.58, "a": 4.872, "c": 7.928}, "magnetic_order": "ferromagnetic", "vCPU_hours": 1.8, "longest_run": "Our DFT code, r²SCAN+rVV10 relaxation (24 atoms, 128 k-points, spin-polarised, 7 steps): 85 s on 16 vCPUs (AMD EPYC)"}, {"method": "r²SCAN-L", "program": "VASP 6.6.1", "values": {"volume": 13.19, "a": 4.786, "c": 7.982}, "magnetic_order": "antiferromagnetic, undecided"}], "hybrid functionals": [{"method": "B3LYP", "program": "our DFT code", "values": {"volume": 14.5, "a": 4.991, "c": 8.068}, "magnetic_order": "ferrimagnetic, undecided", "vCPU_hours": 96, "longest_run": "Our DFT code, B3LYP relaxation (24 atoms, 54 k-points, spin-polarised, 6 steps): 94 min on 32 vCPUs (Intel Xeon)"}, {"method": "HSE06", "program": "our DFT code", "values": {"volume": 14.32, "a": 4.957, "c": 8.074}, "magnetic_order": "ferrimagnetic", "vCPU_hours": 76, "longest_run": "Our DFT code, HSE06 relaxation (24 atoms, 54 k-points, spin-polarised, 8 steps): 1.9 h on 32 vCPUs (Intel Xeon)"}, {"method": "HSE06+D3", "program": "our DFT code", "values": {"volume": 13.73, "a": 4.89, "c": 7.959}, "magnetic_order": "ferrimagnetic", "vCPU_hours": 37, "longest_run": "Our DFT code, HSE06+D3 relaxation (24 atoms, 54 k-points, spin-polarised, 6 steps): 33 min on 32 vCPUs (AMD EPYC)"}, {"method": "HSEsol", "program": "our DFT code", "values": {"volume": 13.86, "a": 4.904, "c": 7.987}, "magnetic_order": "ferrimagnetic", "vCPU_hours": 102, "longest_run": "Our DFT code, HSEsol relaxation (24 atoms, 54 k-points, spin-polarised, 6 steps): 2.2 h on 32 vCPUs (Intel Xeon)"}, {"method": "PBE0", "program": "our DFT code", "values": {"volume": 14.31, "a": 4.961, "c": 8.056}, "magnetic_order": "ferrimagnetic", "vCPU_hours": 73, "longest_run": "Our DFT code, PBE0 relaxation (24 atoms, 54 k-points, spin-polarised, 6 steps): 64 min on 32 vCPUs (AMD EPYC)"}, {"method": "r²SCAN0", "program": "our DFT code", "values": {"volume": 14.51, "a": 4.971, "c": 8.138}, "magnetic_order": "ferrimagnetic", "vCPU_hours": 83, "longest_run": "Our DFT code, r²SCAN0 relaxation (24 atoms, 54 k-points, spin-polarised, 11 steps): 1.7 h on 32 vCPUs (AMD EPYC)"}, {"method": "r²SCANh", "program": "our DFT code", "values": {"volume": 14.06, "a": 4.935, "c": 7.997}, "magnetic_order": "ferromagnetic", "vCPU_hours": 35, "longest_run": "Our DFT code, r²SCANh relaxation (24 atoms, 54 k-points, spin-polarised, 6 steps): 36 min on 32 vCPUs (AMD EPYC)"}]}, "without_a_value": [{"methods": ["BEEF-vdW in VASP", "OFR2 in VASP"], "why": "It gave no result. The electrons did not reach self-consistency."}, {"methods": ["PBE+U in our DFT code"], "why": "Our set-up doesn't run it: PBE+U's Hubbard U and elements' energies were fitted to oxides, and don't hold in an alloy."}, {"methods": ["SCAN in VASP"], "why": "Our set-up doesn't run it."}]}